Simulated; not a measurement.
{"formula": "Ti2Fe2Rh2InAl", "space_group": "P-4m2", "property": "magnetic ordering temperature, exchange couplings and magnons", "method": {"name": "r²SCAN linear response, with a classical Monte Carlo", "program": "The DFT code and UppASD 6.0.2"}, "notes": ["The spins are turned slightly, with all the electrons free to relax, and the energy is mapped on E = −Σ J e·e over pairs of unit vectors, so a positive J favours parallel spins.", "The Curie–Weiss temperature is much rougher than an ordering temperature, and can have the wrong sign where couplings compete.", "A coupling's neighbours are the number of such pairs that an atom of its first site has, on average.", "The remaining notes are on the crystal's structure and ground state.", "r²SCAN puts the magnetic metals Cr, Fe and Co too low in energy beside many of their compounds, so one that has been made can seem unstable, most of all where that element is among its competing phases.", "r²SCAN can give a metal moments that are too large, or that the real one lacks, and can choose the wrong order."], "caution": "Some of these results are doubtful; see the notes after them.", "values": {"neel_temperature_K": 542, "mean_field_temperature_K": 647, "curie_weiss_temperature_K": -249, "model_keeps_the_order": true, "magnon_bandwidth_meV": 257, "fastest_magnon_speed_km_per_s": 64, "mean_spins_with_what_they_induce_μB": {"Fe": 2.05}, "chief_couplings": [{"pair": "Fe–Fe", "distance_Å": 4.25, "neighbours": 4, "spins": "opposed", "J_meV": -11.4}, {"pair": "Fe–Fe", "distance_Å": 4.35, "neighbours": 2, "spins": "parallel", "J_meV": -9.1}, {"pair": "Fe–Fe", "distance_Å": 4.35, "neighbours": 2, "spins": "parallel", "J_meV": 3.7}, {"pair": "Fe–Fe", "distance_Å": 4.42, "neighbours": 4, "spins": "opposed", "J_meV": -14.9}, {"pair": "Fe–Fe", "distance_Å": 6.1, "neighbours": 2, "spins": "parallel", "J_meV": 5.7}, {"pair": "Fe–Fe", "distance_Å": 6.16, "neighbours": 4, "spins": "parallel", "J_meV": 13.1}, {"pair": "Fe–Fe", "distance_Å": 7.49, "neighbours": 4, "spins": "parallel", "J_meV": 1.3}, {"pair": "Fe–Fe", "distance_Å": 7.49, "neighbours": 12, "spins": "67% opposed", "J_meV": -0.3}, {"pair": "Fe–Fe", "distance_Å": 8.71, "neighbours": 2, "spins": "parallel", "J_meV": -2.0}, {"pair": "Fe–Fe", "distance_Å": 8.71, "neighbours": 2, "spins": "parallel", "J_meV": -0.9}]}, "structure": {"cell": {"a": 4.354, "c": 6.099}, "sites": [["Ti", "1a", 0, 0, 0], ["Ti", "1c", 0.5, 0.5, 0.5], ["Fe", "2g", 0, 0.5, 0.26], ["Rh", "2g", 0, 0.5, 0.7298], ["In", "1b", 0.5, 0.5, 0], ["Al", "1d", 0, 0, 0.5]], "relaxed_in": "r²SCAN", "starting_structure": "a calculated one from the Open Quantum Materials Database"}, "ground_state": {"method": "r²SCAN", "program": "dft", "energy_above_hull_meV_per_atom": 101, "magnetic_order": "antiferromagnetic"}, "notes_on_the_results": {"notes": ["In this calculation it is a metal. The moment on Rh (0.10 μB) counts as induced, and not as a spin. Induced moments are by Hirshfeld's partitioning.", "All of one atom's couplings add up to: Fe +167 meV. In such a sum each counts as positive where it favours this order. The model fades them out between 12 and 24 Å, and each sum is of the faded ones, though the chief couplings are given whole. In the model, parallel spins lie 116 meV per spin above this order, with the structure held.", "In the model this order is stable against every small turn, so no spiral, canting or other order lies lower.", "The magnons are from linear spin-wave theory without anisotropy. The higher magnons would be broadened by the electrons' spin flips.", "The response is on a k-mesh of 864 points, with a smearing of 0.1 eV.", "A metal's distant couplings converge slowly. In our test on 142 metals of up to 16 atoms, by the force theorem, a k-mesh 1.5 times as fine, with the couplings faded out by 36 Å, changed the mean-field temperature by a median 1%. It changed those stiffnesses and magnon speeds that we would give as values by a median 3%, and one in ten by over 14%, and it reversed the order's stability against small turns in 9 of the metals."]}, "run_times": {"this_property": ["r²SCAN single point (8 atoms, 108 k-points, spin-polarised, light settings): 13 s on 4 vCPUs (AMD EPYC).", "r²SCAN single point with exchange couplings (8 atoms, 864 k-points, spin-polarised): 8.3 min on 16 vCPUs (Intel Xeon).", "UppASD, classical Heisenberg Monte Carlo temperature scan with the model's ground state and spin waves (2 spins and 966 couplings per cell, supercells of some thousands of spins): 7.3 min on 2 vCPUs (AMD EPYC).", "Together these used 2.5 vCPU-hours."]}}